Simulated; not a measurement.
{"property": "segregation of a dopant, solute or vacancy to a planar fault", "host": "Re", "host_structure": "hcp", "fault": "I2 stacking fault on (0 0 0 1)", "guest": "Sn on a site of Re", "series": ["Guests on sites of Re at the I2 stacking fault on (0 0 0 1) in hcp Re"], "definition": "A segregation energy is that of the cell with the guest at a site, less that with it at the reference, 12.3 Å from the fault's middle. A negative one means that the fault binds the guest.", "method": "r²SCAN, with plane waves and PAW, in a fixed periodic cell of 144 sites, in which the faults lie 27 Å apart and the guest 9.6 Å from its images. The learned potential PET-MAD, which knows no charge, relaxed 15 starts, with the guest or its neighbours pushed off each site. r²SCAN relaxed every atom, from each ideal site, keeping each start's symmetry. The plane waves faded out smoothly about a cutoff of 420 eV, with Gaussian smearing of 0.2 eV, and energies are taken to zero width. It was relaxed on 4×4×1 k-points, and its energy is on 7×7×2. The DFT code's search for lower electronic states ran on each final structure, on the coarser mesh, and included magnetic ones. PBEsol and RPBE repeated the main sites as single points on r²SCAN's structures, at 330 and 330 eV. The structures were scaled by 0.997 for PBEsol and 1.009 for RPBE, which brings the pure host to that functional's own volume. There is no spin–orbit coupling, and no vibration or temperature. Neighbours are listed out to 3.34 Å, or to 1.22 times the nearest one's distance if that is more.", "known_errors": "No segregation energy has been checked directly. The changes that they imply in an intrinsic fault's energy missed their check against four measured alloys of Cu and Ag, with 5 to 10% of solute: all fell, as measured, but the median error was 75% (8 mJ/m²), and the three of Cu fell too far. Wider or longer cells, or denser k-meshes, moved the energies of ten substitutional solutes in nonmagnetic elemental metals by 0.005 eV (5%) on average, and at most by 0.02. Larger cells weren't tried in compounds. A search with three times the starts and no symmetry changed one of 13 cases drawn at random, none of them an interstitial, by over 0.01 eV. That was Ni in TiN, by 0.06, which can leave its site in several directions. A metal's expansion is an estimate, corrected by the finer mesh's stress and a guessed stiffness, and can differ by 0.05 Å from its relaxed structure's.", "doubts": ["Some of these results are doubtful; see the notes after them."], "segregation_energy_on_the_site_nearest_the_fault's_middle_eV": {"r2SCAN": -0.034, "PBEsol": -0.03, "RPBE": -0.066}, "agreement": "The methods agree on the sign. They span 0.036, or 83% of their mean size.", "lowest_site_near_the_fault": {"height_ang": -3.36, "segregation_energy_eV": {"r2SCAN": -0.079, "PBEsol": -0.086, "RPBE": -0.093}}, "sites": [{"height_ang": -1.11, "segregation_energy_eV": {"r2SCAN": -0.034, "PBEsol": -0.03, "RPBE": -0.066}, "r2SCAN": {"without_the_guest": {"stacking": "cubic", "neighbours_ang": "3 Re at 2.731, 9 Re at 2.759", "bader_charge_e": -0.03}, "neighbours_ang": "7 Re at 2.849, 5 Re at 2.854", "move_off_the_site_ang": 0.03, "bader_charge_e": 0.38, "segregation_on_the_coarser_mesh_eV": -0.011}}, {"height_ang": -3.36, "segregation_energy_eV": {"r2SCAN": -0.079, "PBEsol": -0.086, "RPBE": -0.093}, "r2SCAN": {"without_the_guest": {"stacking": "hexagonal", "neighbours_ang": "3 Re at 2.728, 9 Re at 2.759", "bader_charge_e": 0.03}, "neighbours_ang": "6 Re at 2.814, 6 Re at 2.837", "move_off_the_site_ang": 0.04, "bader_charge_e": 0.36, "segregation_on_the_coarser_mesh_eV": -0.045}}, {"height_ang": -5.58, "segregation_energy_eV": {"r2SCAN": 0.135}, "r2SCAN": {"without_the_guest": {"stacking": "hexagonal", "neighbours_ang": "3 Re at 2.728, 3 Re at 2.749, 6 Re at 2.759", "bader_charge_e": 0.0}, "neighbours_ang": "3 Re at 2.809, 9 Re at 2.816", "move_off_the_site_ang": 0.02, "bader_charge_e": 0.32, "segregation_on_the_coarser_mesh_eV": 0.163}}, {"height_ang": -10.04, "segregation_energy_eV": {"r2SCAN": 0.04}, "r2SCAN": {"without_the_guest": {"stacking": "hexagonal", "neighbours_ang": "3 Re at 2.735, 3 Re at 2.747, 6 Re at 2.759", "bader_charge_e": 0.0}, "neighbours_ang": "9 Re at 2.814, 3 Re at 2.820", "move_off_the_site_ang": 0.01, "bader_charge_e": 0.31, "segregation_on_the_coarser_mesh_eV": 0.057}}, {"height_ang": -12.28, "role": "the reference", "stands_at_eV": 0.0, "r2SCAN": {"without_the_guest": {"stacking": "hexagonal", "neighbours_ang": "3 Re at 2.735, 3 Re at 2.747, 6 Re at 2.759", "bader_charge_e": 0.0}, "neighbours_ang": "7 Re at 2.813, 2 Re at 2.816, 3 Re at 2.822", "move_off_the_site_ang": 0.01, "bader_charge_e": 0.31}}], "change_in_the_fault's_energy_for_each_percent_of_those_sites_mJ_per_m2": {"about": "It's an estimate for dilute guests spread at random, with no segregation. One part sums the energies on the 6 atomic planes of Re nearest the fault, and is uncertain by about 5.8, from the reference alone. The other is from the clean fault's energies in the DFT code under biaxial strains of ±2%, as each per cent changes the lattice by +0.104%, taken as alike along all axes.", "r2SCAN": 0.7, "its_parts": {"from_the_sites": 1.0, "from_the_lattice": -0.3}}, "relaxation_volume_at_the_reference_from_the_cell's_pressure_r2SCAN_ang3": 4.6, "clean_fault_r2SCAN": {"energy_mJ_per_m2": 201, "expansion_along_the_normal_ang": 0.01, "volume_for_each_site_ang3": 14.71}, "perfect_crystal_r2SCAN": {"space_group": "P6_3/mmc (194)", "unstrained_cell_to_which_the_indices_refer": {"a_ang": 2.759, "b_ang": 2.759, "c_ang": 4.461, "alpha": 90.0, "beta": 90.0, "gamma": 120.0}, "bulk_modulus_at_fixed_shape_and_sites_GPa": 387}, "structures_r2SCAN": {"about": "The atoms are those nearest the guest, in Å from it, with z along the fault's normal.", "cell_ang": [[8.276, -4.778, 0.0], [0.0, 9.557, 0.0], [-1.379, -0.796, 26.776]], "at_a_height_of_-1.11_ang": ["Sn 0.000 0.000 0.000", "Re -0.003 -1.662 2.310", "Re -1.441 0.829 2.310", "Re 1.440 0.831 2.316", "Re 1.425 2.468 -0.052", "Re 2.850 0.000 -0.052", "Re 1.421 -2.470 -0.049", "Re -1.428 2.465 -0.049", "Re -1.391 -0.803 -2.357", "Re 0.001 1.607 -2.359", "Re 1.392 -0.803 -2.359", "Re -1.428 -2.472 -0.049", "Re -2.854 -0.001 -0.049", "Re 2.724 -1.572 2.177", "Re 0.000 3.145 2.177", "Re -2.726 -1.574 2.176", "Re 0.000 -3.175 -2.266", "Re -2.749 1.588 -2.266", "Re 2.752 1.589 -2.272", "Re -0.002 -0.001 -4.549", "Re -1.383 -0.799 4.450", "Re -0.005 1.589 4.457", "Re 1.374 -0.799 4.457", "Re 4.126 2.382 0.002", "Re -0.002 -4.771 0.000", "Re -4.133 2.384 0.000", "Re 1.381 -4.014 2.211", "Re -2.786 3.202 2.211", "Re -1.384 -4.016 2.210", "Re -4.170 0.809 2.210"], "at_the_reference": ["Sn 0.000 0.000 0.000", "Re -1.378 -2.450 -0.017", "Re -2.811 0.031 -0.017", "Re 1.380 -2.450 -0.017", "Re -1.431 2.420 -0.017", "Re 1.435 2.420 -0.016", "Re 2.814 0.032 -0.016", "Re 1.397 0.807 2.307", "Re -0.005 -1.617 2.306", "Re -1.403 0.804 2.306", "Re 1.392 0.804 -2.318", "Re -0.005 -1.611 -2.317", "Re -1.397 0.801 -2.317", "Re 2.754 -1.596 2.206", "Re -0.005 3.183 2.206", "Re -2.765 -1.596 2.211", "Re 2.756 -1.596 -2.228", "Re -0.004 3.185 -2.228", "Re -2.767 -1.598 -2.232", "Re -0.003 -0.002 4.508", "Re -0.001 0.000 -4.553", "Re -4.107 -2.371 -0.007", "Re 0.001 4.746 -0.008", "Re 4.111 -2.372 -0.008", "Re 1.376 -3.995 2.232", "Re -2.771 3.189 2.232", "Re -1.384 -3.996 2.230", "Re -4.153 0.799 2.230", "Re 2.764 3.189 -2.248", "Re 4.144 0.799 -2.248"]}, "notes_on_the_results": {"doubts": ["The two farthest sites differ by 0.040 eV, or 30% of the largest energy near the fault, so the reference is that uncertain."]}, "run_times": ["r²SCAN relaxation of the perfect crystal, in the DFT code (2 atoms): 23 s on 8 vCPUs (AMD EPYC).", "r²SCAN relaxation of a fault, with single points of it and of the perfect crystal, in the DFT code (12 atoms): 305 s on 16 vCPUs (AMD EPYC).", "a search of a guest's sites and forms on the learned potential PET-MAD (144 atoms): 69 s on 16 vCPUs (Intel Xeon).", "r²SCAN runs of the wide cell without a guest, in the DFT code, 2 runs (144 atoms): 244 to 672 s each on 16 vCPUs (AMD EPYC, AMD EPYC 9755).", "r²SCAN relaxation and single point of a guest at one site, in the DFT code, 5 runs (144 atoms): 2,429 to 5,580 s each on 16 vCPUs (AMD EPYC, Intel Xeon).", "PBEsol search for the perfect crystal's volume, in the DFT code (2 atoms): 11 s on 8 vCPUs (AMD EPYC).", "PBEsol single points on r²SCAN's structures, in the DFT code, 3 runs (144 atoms): 933 to 1,320 s each on 16 vCPUs (AMD EPYC 9755, Intel Xeon 6975P-C).", "RPBE search for the perfect crystal's volume, in the DFT code (2 atoms): 14 s on 8 vCPUs (AMD EPYC).", "RPBE single points on r²SCAN's structures, in the DFT code, 3 runs (144 atoms): 898 to 1,231 s each on 16 vCPUs (AMD EPYC 9755, Intel Xeon 6975P-C)."]}